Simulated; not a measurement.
{"material": "amorphous SiO₂/largely crystalline HfO₂ with an oxide layer of 75% Tl and 25% Al", "family": "dipole layers between amorphous silica and largely crystalline hafnia", "design": {"dopant": "Al", "codopant": "Tl", "share": 75}, "added_cations_1e14_per_cm2": {"Al": 1.81, "Tl": 5.44}, "method": "Learned potentials made this structure. NEP89 quenched the two films, and PET-MAD relaxed them, and then, with every mass set to 25 u, melted the middle of the stack at 5000 K, held it at 3200 K for 4.5 ps, cooled it to 1400 K in 9 ps and then to 100 K, and relaxed it. r²SCAN at 500 eV (PAW, Γ point, dipole correction) then relaxed it for up to 12 steps, towards 0.12 eV/Å. Atoms tagged 0 stayed where the potentials put them, and those tagged 2 moved as one body. The undoped stacks' and crystalline oxides' values were calculated beforehand in the DFT code, with the same PAW files. A threshold shift is the vacuum step of a blank, which is the same stack with a layer of HfO₂, less this stack's.", "check_against_measurements": "This method missed its check: for six elements, differences between mean shifts were 0.32 V off, where 0.25 was allowed and predicting no change gives 0.44. That supports a large change's direction, and not its size. The other quantities are unchecked. Measured with Al alone, in other stacks: +40 mV for each 10¹⁴/cm² (Suarez-Segovia et al., IEEE Electron Device Letters), and +0.12 V for 0.56 nm of its oxide (Zheng et al., IEEE Transactions on Electron Devices, 2022). No measured shift was compared for Tl.", "limits": "There is no silicon channel, gate metal or fixed charge, and the layer was put at the interface by hand. The potentials have no explicit long-range electrostatics. PET-MAD's energies favour large dipoles more than r²SCAN's do, so it probably exaggerates differences between layers. The slab's free faces can set its gap. The melt's height is fixed by an assumed volume for each oxide, which the added thickness mostly repeats.", "note": "This is one small glass. Its step scatters from glass to glass by 0.6 to 1.2 V, depending on the layer, so only the mean of many is a prediction. A state's shares are as the DFT code divides it among the atoms, and another division would give other shares.", "zero_of_the_shifts": "The blank only adds HfO₂ to HfO₂, which should shift nothing, yet its vacuum step lies 0.26 ± 0.05 V from that of the stack with no layer, for an unknown cause. So the zero of these shifts is unsure by about that much, and those from the blank were mostly more negative than the measured ones.", "threshold_shift_of_all_cells_V": {"mean": -1.077, "standard_error": 0.091, "cells": 123, "mean_from_the_stack_with_no_layer": -0.815}, "r2SCAN": {"vacuum_step_hafnia_less_silica_eV": -0.401, "slab_gap_eV": 3.134, "highest_filled_state_shares": {"Si": 0.02, "O": 0.62, "Hf": 0.03, "Tl": 0.33, "Al": 0.0}, "lowest_empty_state_shares": {"Si": 0.02, "O": 0.38, "Hf": 0.04, "Tl": 0.57, "Al": 0.0}, "threshold_shift_V": -1.904, "largest_force_left_eV_per_angstrom": 0.081, "dopants": {"Al": {"effective_coordination_number": 3.97, "oxygen_bond_angstrom": 1.756, "share_of_its_oxygens_on_Si": 0.38, "share_of_its_oxygens_on_Hf": 0.62}, "Tl": {"effective_coordination_number": 5.35, "oxygen_bond_angstrom": 2.837, "share_of_its_oxygens_on_Si": 0.53, "share_of_its_oxygens_on_Hf": 0.53}}, "Si_O_Si_bridges": 44, "oxygens_on_one_Si": 8, "O_O_bonds": 0}, "structure_from_the_learned_potentials": {"cell_angstrom": [10.5, 10.5, 29.0], "elements": "Si O Si Si Si O O Si O O Si O O O O O Si O Si O O O O Si O Si Si O O O O Si O O O Si Si Si O O O Si Si Si Si O Si O O O O O O Si O O Si O O O O O O O O O Si O O Si O O Hf Hf O O O O Hf O Hf O O O O O O O Hf O O O O Hf Hf O O O Hf Hf O O Hf Hf O O O Hf O O O O O O O Hf Hf O Hf O O O O O O O O Hf O Hf O Hf Hf O O Hf O Hf O Hf O Hf Hf O O Tl Al Al Tl O O O O Tl Tl Tl O Tl", "tags": "00010100000110000111010101100011010000111011011010101100001101001110101121222121112211121121222212212221221122112221221111221112121121122122111111111111111111", "positions_angstrom": [[4.517, 4.554, 6.191], [3.075, 4.313, 6.885], [4.161, 9.939, 6.208], [9.599, 7.204, 11.476], [8.043, 7.101, 6.274], [4.316, 0.767, 10.198], [4.951, 3.144, 5.535], [3.866, 0.668, 8.689], [1.1, 3.578, 8.551], [8.564, 9.489, 8.64], [5.426, 1.963, 6.552], [7.048, 10.042, 10.847], [9.869, 10.14, 11.018], [9.339, 2.092, 8.28], [1.422, 2.11, 6.444], [8.844, 5.83, 5.678], [1.598, 0.598, 7.025], [8.419, 7.953, 10.673], [3.571, 0.37, 11.6], [9.29, 7.259, 13.049], [9.036, 8.365, 6.336], [5.511, 5.912, 9.587], [6.899, 2.22, 7.117], [7.01, 4.618, 13.237], [2.257, 0.732, 8.503], [5.083, 6.176, 11.145], [8.506, 9.498, 10.264], [7.51, 6.721, 7.772], [4.508, 1.939, 7.906], [8.569, 0.456, 6.383], [0.896, 4.652, 12.181], [1.643, 8.224, 14.273], [5.689, 4.797, 7.298], [3.477, 5.932, 11.529], [2.621, 10.382, 5.989], [6.006, 6.187, 8.07], [9.541, 4.578, 6.393], [8.461, 1.982, 6.898], [0.55, 7.88, 11.073], [6.067, 5.131, 11.942], [0.896, 9.286, 13.209], [9.264, 9.726, 7.172], [3.019, 2.636, 13.651], [2.31, 5.424, 12.627], [1.624, 3.633, 6.998], [2.185, 10.116, 11.182], [0.776, 9.408, 11.601], [5.227, 0.574, 5.737], [6.252, 3.368, 13.896], [0.638, 4.596, 6.134], [3.153, 4.249, 13.387], [5.017, 7.252, 7.35], [7.153, 5.933, 14.162], [6.052, 9.135, 11.903], [9.304, 4.631, 8.027], [4.519, 5.859, 5.2], [5.155, 7.275, 5.723], [0.322, 10.137, 7.217], [9.535, 5.751, 10.819], [4.76, 10.047, 12.311], [6.736, 7.377, 5.339], [1.78, 6.659, 13.568], [4.384, 8.617, 5.302], [4.37, 9.854, 7.848], [0.592, 8.271, 15.531], [9.778, 3.289, 10.502], [9.845, 4.432, 11.677], [8.979, 3.137, 5.876], [5.427, 7.746, 11.342], [10.008, 3.449, 8.912], [3.338, 1.791, 12.304], [8.566, 4.174, 12.677], [3.764, 2.941, 22.28], [3.662, 4.034, 18.384], [9.007, 1.53, 21.794], [3.766, 1.569, 23.754], [2.016, 4.059, 21.977], [0.214, 0.159, 19.225], [0.265, 2.944, 22.275], [7.207, 2.497, 20.227], [5.472, 1.504, 19.56], [9.246, 0.272, 16.708], [5.512, 1.53, 21.794], [3.761, 6.829, 23.725], [6.042, 8.223, 17.809], [2.986, 4.017, 16.53], [8.011, 8.3, 15.543], [2.019, 9.316, 21.966], [5.679, 7.176, 19.478], [2.035, 2.504, 18.329], [7.264, 4.39, 23.798], [1.594, 0.381, 16.713], [3.76, 4.387, 23.8], [0.267, 8.199, 22.246], [5.512, 5.537, 23.363], [9.012, 4.056, 21.983], [0.281, 7.755, 20.191], [3.77, 9.625, 23.784], [9.017, 0.274, 23.371], [2.052, 7.035, 19.564], [5.512, 4.057, 21.988], [0.266, 4.389, 23.792], [7.267, 8.196, 22.25], [2.009, 2.266, 16.164], [0.263, 6.829, 23.718], [5.51, 6.784, 21.772], [3.761, 0.367, 19.507], [8.782, 1.26, 19.702], [5.521, 9.314, 21.968], [2.016, 6.789, 21.767], [7.18, 0.327, 18.86], [0.175, 3.077, 16.545], [7.261, 1.571, 23.755], [0.268, 9.627, 23.784], [0.266, 1.57, 23.745], [0.354, 9.4, 17.308], [3.768, 8.196, 22.247], [7.261, 6.829, 23.726], [5.961, 2.197, 15.706], [4.57, 5.758, 18.483], [1.792, 8.195, 18.008], [9.816, 5.539, 18.506], [9.008, 6.785, 21.768], [7.271, 9.626, 23.789], [7.316, 8.228, 20.216], [3.988, 2.923, 20.117], [3.783, 7.879, 20.129], [2.015, 5.537, 23.356], [9.102, 8.448, 18.057], [7.261, 2.943, 22.281], [3.946, 2.096, 14.902], [8.898, 7.057, 19.563], [9.014, 5.537, 23.358], [9.033, 2.63, 18.322], [7.241, 5.885, 19.318], [5.519, 0.275, 23.372], [2.02, 1.533, 21.792], [0.288, 3.839, 18.553], [9.016, 9.314, 21.966], [2.019, 0.275, 23.37], [6.386, 0.311, 15.937], [1.929, 1.1, 19.736], [7.457, 9.432, 17.087], [1.947, 5.064, 19.068], [6.936, 8.814, 13.173], [10.06, 5.932, 15.614], [7.811, 7.553, 14.004], [9.209, 2.04, 16.669], [3.888, 9.651, 16.77], [7.884, 2.609, 15.773], [1.537, 2.329, 14.205], [3.137, 8.569, 14.654], [0.265, 2.681, 20.206], [6.507, 2.536, 10.552], [8.814, 0.172, 14.05], [7.1, 4.975, 17.183], [5.246, 2.549, 17.705], [4.326, 6.479, 15.522]]}, "structure_after_r2SCAN": {"cell_angstrom": [10.5, 10.5, 29.0], "elements": "Si O Si Si Si O O Si O O Si O O O O O Si O Si O O O O Si O Si Si O O O O Si O O O Si Si Si O O O Si Si Si Si O Si O O O O O O Si O O Si O O O O O O O O O Si O O Si O O Hf Hf O O O O Hf O Hf O O O O O O O Hf O O O O Hf Hf O O O Hf Hf O O Hf Hf O O O Hf O O O O O O O Hf Hf O Hf O O O O O O O O Hf O Hf O Hf Hf O O Hf O Hf O Hf O Hf Hf O O Tl Al Al Tl O O O O Tl Tl Tl O Tl", "tags": "00010100000110000111010101100011010000111011011010101100001101001110101121222121112211121121222212212221221122112221221111221112121121122122111111111111111111", "positions_angstrom": [[4.517, 4.554, 6.191], [3.075, 4.313, 6.885], [4.161, 9.939, 6.208], [9.877, 7.211, 11.42], [8.043, 7.101, 6.274], [4.421, 0.715, 10.161], [4.951, 3.144, 5.535], [3.866, 0.668, 8.689], [1.1, 3.578, 8.551], [8.564, 9.489, 8.64], [5.426, 1.963, 6.552], [7.219, 9.963, 10.906], [10.018, 10.122, 11.01], [9.339, 2.092, 8.28], [1.422, 2.11, 6.444], [8.844, 5.83, 5.678], [1.598, 0.598, 7.025], [8.666, 7.891, 10.597], [3.772, 0.384, 11.613], [9.53, 7.274, 12.978], [9.036, 8.365, 6.336], [5.619, 5.902, 9.603], [6.899, 2.22, 7.117], [7.337, 4.702, 13.261], [2.257, 0.732, 8.503], [5.286, 6.149, 11.177], [8.655, 9.456, 10.269], [7.51, 6.721, 7.772], [4.508, 1.939, 7.906], [8.569, 0.456, 6.383], [1.185, 4.542, 12.186], [1.991, 8.206, 14.218], [5.689, 4.797, 7.298], [3.698, 5.869, 11.547], [2.621, 10.382, 5.989], [6.006, 6.187, 8.07], [9.541, 4.578, 6.393], [8.461, 1.982, 6.898], [0.8, 7.938, 11.02], [6.333, 5.174, 11.984], [1.102, 9.233, 13.221], [9.264, 9.726, 7.172], [3.447, 2.62, 13.687], [2.559, 5.365, 12.661], [1.624, 3.633, 6.998], [2.319, 10.244, 11.257], [0.947, 9.441, 11.625], [5.227, 0.574, 5.737], [6.668, 3.385, 13.896], [0.638, 4.596, 6.134], [3.46, 4.244, 13.446], [5.017, 7.252, 7.35], [7.44, 5.993, 14.215], [6.227, 9.085, 11.964], [9.304, 4.631, 8.027], [4.519, 5.859, 5.2], [5.155, 7.275, 5.723], [0.322, 10.137, 7.217], [9.939, 5.754, 10.769], [4.957, 10.048, 12.304], [6.736, 7.377, 5.339], [2.0, 6.609, 13.564], [4.384, 8.617, 5.302], [4.37, 9.854, 7.848], [1.103, 8.307, 15.589], [9.881, 3.289, 10.514], [10.13, 4.436, 11.663], [8.979, 3.137, 5.876], [5.603, 7.721, 11.369], [10.008, 3.449, 8.912], [3.734, 1.85, 12.286], [8.868, 4.291, 12.687], [4.422, 3.004, 22.3], [4.296, 4.089, 18.427], [9.666, 1.593, 21.815], [4.424, 1.631, 23.775], [2.675, 4.121, 21.998], [0.867, 0.226, 19.243], [0.924, 3.007, 22.296], [7.859, 2.556, 20.242], [6.124, 1.544, 19.595], [9.875, 0.353, 16.683], [6.171, 1.593, 21.814], [4.42, 6.891, 23.746], [6.666, 8.293, 17.85], [3.658, 4.037, 16.553], [8.513, 8.411, 15.496], [2.678, 9.378, 21.986], [6.318, 7.24, 19.527], [2.668, 2.577, 18.359], [7.923, 4.452, 23.819], [2.284, 0.412, 16.814], [4.419, 4.449, 23.821], [0.926, 8.261, 22.267], [6.171, 5.599, 23.384], [9.671, 4.118, 22.004], [0.928, 7.847, 20.207], [4.429, 9.687, 23.805], [9.676, 0.337, 23.392], [2.685, 7.096, 19.588], [6.171, 4.119, 22.009], [0.925, 4.452, 23.813], [7.926, 8.258, 22.271], [2.623, 2.285, 16.225], [0.922, 6.891, 23.738], [6.168, 6.846, 21.792], [4.416, 0.423, 19.49], [9.44, 1.353, 19.729], [6.18, 9.376, 21.989], [2.675, 6.851, 21.788], [7.842, 0.398, 18.874], [0.798, 3.139, 16.566], [7.92, 1.633, 23.776], [0.927, 9.689, 23.805], [0.925, 1.632, 23.766], [0.982, 9.468, 17.364], [4.427, 8.259, 22.268], [7.92, 6.892, 23.747], [6.504, 2.238, 15.757], [5.275, 5.774, 18.509], [2.419, 8.23, 18.011], [10.465, 5.605, 18.557], [9.667, 6.848, 21.789], [7.93, 9.688, 23.81], [7.967, 8.302, 20.228], [4.626, 2.965, 20.138], [4.423, 7.924, 20.142], [2.674, 5.599, 23.377], [9.718, 8.484, 18.039], [7.92, 3.005, 22.302], [4.463, 2.115, 14.888], [9.549, 7.121, 19.61], [9.672, 5.599, 23.379], [9.658, 2.703, 18.32], [7.892, 5.942, 19.399], [6.178, 0.337, 23.393], [2.679, 1.595, 21.813], [0.918, 3.896, 18.563], [9.675, 9.376, 21.987], [2.678, 0.337, 23.391], [6.952, 0.368, 15.974], [2.6, 1.161, 19.759], [8.067, 9.486, 17.143], [2.598, 5.138, 19.062], [7.1, 8.772, 13.242], [10.394, 6.126, 15.766], [8.128, 7.603, 14.017], [9.801, 2.126, 16.661], [4.472, 9.517, 16.558], [8.428, 2.652, 15.78], [2.017, 2.221, 14.293], [3.516, 8.541, 14.41], [0.89, 2.746, 20.215], [6.632, 2.349, 11.134], [9.102, 0.231, 14.104], [7.648, 4.971, 17.338], [5.873, 2.59, 17.736], [4.708, 6.33, 15.44]]}, "run_times": ["melt and quench of 2 cells with the learned potential PET-MAD, 64 runs (158 atoms): 2,006 to 5,754 s each on 4 vCPUs (AMD EPYC, Intel Xeon).", "r²SCAN relaxation, 123 runs (158 atoms): 98 to 1,261 s each on 16 vCPUs (AMD EPYC, Intel Xeon).", "HSE06 single point, 4 runs (158 atoms): 378 to 661 s each on 16 vCPUs (AMD EPYC, Intel Xeon)."]}